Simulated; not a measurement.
{"formula": "Cs3KTe2", "space_group": "P-4m2", "property": "relaxed structure and formation energy", "method": {"name": "r²SCAN+rVV10", "program": "dft"}, "notes": ["A learned potential took the relaxation's first steps, and DFT finished it. No distortion of lower symmetry was looked for, except any that an order of spins or orbitals brings, so the crystal may be unstable against one.", "The values with spin–orbit coupling rest on a further run, with no atom moved. All the others leave it out.", "The hull is built from a list of measured and predicted phases of these elements, in the same method. Most of those were relaxed by a learned potential and then loosely by DFT, which in a few left the potential's cell as it was.", "A label such as Cs1 counts that element's sites, in the structure's order.", "The formation energy is relative to bcc Cs, bcc K and trigonal Te.", "Our list of phases has no other structure of this formula, so none was compared.", "The gap in r²SCAN+rVV10 is typically 20 to 30% too narrow, by our tests.", "With spin–orbit coupling a gap in r²SCAN+rVV10 is usually too narrow, so it needn't be nearer the real one than the gap without."], "structure": {"cell": {"a": 6.16, "c": 8.698}, "sites": [["Cs", "1a", 0, 0, 0], ["Cs", "1b", 0.5, 0.5, 0], ["Cs", "1c", 0.5, 0.5, 0.5], ["K", "1d", 0, 0, 0.5], ["Te", "2g", 0, 0.5, 0.2611]], "relaxed_in": "r²SCAN+rVV10", "before_relaxation": {"source": "a calculated one from the Open Quantum Materials Database", "space_group": "P-4m2", "cell": {"a": 6.228, "c": 8.802}, "sites": [["Cs", "1a", 0, 0, 0], ["Cs", "1b", 0.5, 0.5, 0], ["Cs", "1c", 0.5, 0.5, 0.5], ["K", "1d", 0, 0, 0.5], ["Te", "2g", 0, 0.5, 0.2615]]}}, "values": {"formation_energy_eV_per_atom": -1.207, "energy_above_hull_meV_per_atom": 56, "cohesive_energy_eV_per_atom": 2.58, "band_gap_eV": 2.01, "gap_is_direct": false, "least_direct_gap_eV": 2.13, "density_g_per_cm3": 3.49, "volume_Å3_per_atom": 55.01, "magnetic_order": "none", "formation_energy_with_spin_orbit_eV_per_atom": -1.204, "band_gap_with_spin_orbit_eV": 1.91, "least_direct_gap_with_spin_orbit_eV": 1.97, "dimensions_of_bonding": 3, "is_polar": false, "nearest_neighbours_Å": {"Cs–Te": 3.72, "K–Te": 3.72}, "neighbours": {"Cs1": "4 Te at 3.83 Å [CsTe₄ tetrahedron]", "Cs2": "4 Te at 3.83 Å [CsTe₄ tetrahedron]", "Cs3": "4 Te at 3.72 Å [CsTe₄ tetrahedron]", "K": "4 Te at 3.72 Å [KTe₄ tetrahedron]", "Te": "6 Cs (2 at 3.72 and 4 at 3.83 Å) and 2 K at 3.72 Å [TeCs₆K₂ cube]"}, "lowest_mixture_of_other_formulas": [{"formula": "Cs2Te", "space_group": "Pnma", "share_of_atoms": 0.5, "formation_energy_eV_per_atom": -1.257, "structure_is_from": "the Materials Project"}, {"formula": "CsKTe", "space_group": "Pnma", "share_of_atoms": 0.5, "formation_energy_eV_per_atom": -1.27, "structure_is_from": "OQMD"}], "energy_above_that_mixture_meV_per_atom": 56}, "notes_on_the_results": {"notes": ["The relaxed crystal is itself among the listed phases, one from OQMD.", "No moments survive from a start with parallel spins.", "The band gap is indirect, from M to Γ. The least direct gap lies at Γ."], "on_the_method": {"known_error": "On compounds with a large volume per atom in our tests, it missed measured formation enthalpies by 0.06 eV per atom and volumes by 1.7% on average. Its competing phases and elements may have used any of our builds. Put on one zero, their energies agreed within 0.13 meV per atom in nine of ten, but about one magnetic run in fifty ended in another state."}}, "run_times": {"relaxation_and_ground_state": ["The learned potential PET-MAD, first guess at the structure, which DFT may not use (6 atoms): 12 s on 4 vCPUs (AMD EPYC).", "r²SCAN+rVV10 single point, 2 runs (6 atoms, 36 k-points): 9 s and 19 s (spin-polarised) on 4 vCPUs (Intel Xeon).", "r²SCAN+rVV10 relaxation, 2 runs (6 atoms): 15 s (108 k-points, 2 steps) and 21 s (36 k-points, 6 steps) on 4 vCPUs (Intel Xeon).", "r²SCAN+rVV10 single point with band energies, 3 runs (6 atoms, 36 k-points): from 11 s (bands at 7 k-points) to 21 s (bands at 42 k-points) on 4 vCPUs (Intel Xeon), summing to 44 s.", "r²SCAN+rVV10+SOC single point with band energies, 2 runs (6 atoms, 36 k-points): 10 s (with a search for the band edges over many further k-points) and 12 s (bands at 10 k-points) on 16 vCPUs (Intel Xeon).", "Together these used 14 vCPU-minutes."]}}